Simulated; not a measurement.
{"formula": "YRh6As4", "space_group": "P-6m2", "property": "orbital make-up of the electronic states", "method": {"name": "r²SCAN, with Löwdin's projections of the states", "program": "our DFT code", "known_error": "In our tests on 61 crystals, our DFT code and VASP agreed within 0.05 eV on a centre and 1 point on a share nine times in ten, but another choice of orbitals often changes a share by 10 to 60% of itself, and typically moves a centre by 0.1 eV, or by 0.3 for an early metal's d and 0.7 for a metal's p."}, "notes": ["Our DFT code projects the states on free atoms' orbitals, made orthogonal by Löwdin's method, and our own script averages over energy, so counts and shares are approximate.", "A shell's centre is the mean energy of the middle 80% of its filled states, over all its element's atoms, and its marks are the means around their 10% and 90% points. Its count includes its share of the bonds, so a formally empty shell has one too.", "Energies are from the Fermi level, and states are counted down to −12 eV, or −17 for Y 4d, As 4s and As 4p. A shell may have gaps between its marks, so its centre is a mean and needn't be a level. Weight in a distant band can pull a mark far out, and the centre too.", "Densities of states are of both spins, and are converged to about 5%, except beside narrow peaks and in dips. Those at the Fermi level are averaged over about 0.1 eV, so beside a steep edge they take in its tail.", "The rest of the states lies in shells that aren't named, such as most elements' outer s, or in no orbital, as between the atoms. Most metals' empty p shells aren't projected on, so their neighbours' counts and shares take in part of that weight.", "The d shell of Y is wide enough to take in part of the neighbours' states, so its weight in the filled states and at the Fermi level can be too high."], "values": {"filled_shells": {"Y 4d": {"electrons_per_atom": 2.1, "centre_eV": -3.46, "lower_mark_eV": null, "upper_mark_eV": -0.8}, "Rh 4d": {"electrons_per_atom": 8.3, "centre_eV": -3.01, "lower_mark_eV": -5.6, "upper_mark_eV": -1.1}, "As 4s": {"electrons_per_atom": 1.5, "centre_eV": -12.62, "lower_mark_eV": -13.6, "upper_mark_eV": -7.6}, "As 4p": {"electrons_per_atom": 3.4, "centre_eV": -5.17, "lower_mark_eV": -7.0, "upper_mark_eV": -1.9}}, "states_at_the_fermi_level_per_eV_per_atom": 0.49, "mean_states_per_eV_per_atom_in_ranges_from_the_fermi_level": {"−1.5 to 0 eV": 0.5, "−0.3 to 0 eV": 0.51, "0 to 0.3 eV": 0.49, "0 to 1.5 eV": 0.54}, "shares_at_the_fermi_level_percent": {"Rh 4d": 68, "As 4p": 19, "Y 4d": 7, "As 4s": 2, "the rest": 4}, "states_at_the_fermi_level_per_eV_per_atom_of_its_element": {"Y 4d": 0.39, "Rh 4d": 0.61, "As 4s": 0.024, "As 4p": 0.25}}, "structure": {"cell": {"a": 7.199, "c": 3.809}, "sites": [["Y", "1a", 0, 0, 0], ["Rh", "3j", 0.5333, 0.4667, 0], ["Rh", "3k", 0.197, 0.803, 0.5], ["As", "1c", "1/3", "2/3", 0], ["As", "3k", 0.8108, 0.1892, 0.5]], "relaxed_in": "r²SCAN", "starting_structure": "a calculated one, made by putting other elements into a structure from the Materials Project or the Crystallography Open Database and relaxing it with the learned potential PET-OMat"}, "ground_state": {"method": "r²SCAN", "program": "our DFT code", "energy_above_hull_meV_per_atom": 6, "magnetic_order": "none"}, "notes_on_the_results": {"notes": ["Part of Y 4d lies far down, among the s bands, which pull its lower mark down to −9.4 eV, so that isn't given as a value.", "Within 1.5 eV of the Fermi level the density of states, per eV and atom and averaged over about 0.1 eV, is highest (0.84) at the lower end of that range. Within 1.5 eV of the Fermi level it is lowest (0.31) at +0.60 eV."]}, "run_times": {"this_property": ["Our DFT code, r²SCAN single point with density of states (11 atoms, 324 k-points, 2,057-point k-mesh for the density of states): 26 s on 16 vCPUs (AMD EPYC)."]}}